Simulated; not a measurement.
{"formula": "Sr2CaGa2", "space_group": "R-3m", "property": "orbital make-up of the electronic states", "method": {"name": "r²SCAN, with Löwdin's projections of the states", "program": "our DFT code", "known_error": "In our tests on 61 crystals, our DFT code and VASP agreed within 0.05 eV on a centre and 1 point on a share nine times in ten, but another choice of orbitals often changes a share by 10 to 60% of itself, and typically moves a centre by 0.1 eV, or by 0.3 for an early metal's d and 0.7 for a metal's p."}, "notes": ["Our DFT code projects the states on free atoms' orbitals, made orthogonal by Löwdin's method, and our own script averages over energy, so counts and shares are approximate.", "A shell's centre is the mean energy of the middle 80% of its filled states, over all its element's atoms, and its marks are the means around their 10% and 90% points. Its count includes its share of the bonds, so a formally empty shell has one too.", "Energies are from the Fermi level, and states are counted down to −17 eV. A shell may have gaps between its marks, so its centre is a mean and needn't be a level. Weight in a distant band can pull a mark far out, and the centre too.", "Densities of states are of both spins, and are converged to about 5%, except beside narrow peaks and in dips. Those at the Fermi level are averaged over about 0.1 eV, so beside a steep edge they take in its tail.", "The rest of the states lies in shells that aren't named, such as most elements' outer s, or in no orbital, as between the atoms. Most metals' empty p shells aren't projected on, so their neighbours' counts and shares take in part of that weight.", "The empty d shells of Sr and Ca are projected on for the shares, and not for the counts.", "The d shells of Sr and Ca are wide enough to take in part of the neighbours' states, so their weight at the Fermi level can be too high."], "values": {"filled_shells": {"Ga 4s": {"electrons_per_atom": 1.5, "centre_eV": -5.7, "lower_mark_eV": -7.1, "upper_mark_eV": -3.1}, "Ga 4p": {"electrons_per_atom": 3.1, "centre_eV": -1.22, "lower_mark_eV": -3.7, "upper_mark_eV": -0.3}}, "states_at_the_fermi_level_per_eV_per_atom": 0.49, "mean_states_per_eV_per_atom_in_ranges_from_the_fermi_level": {"−1.5 to 0 eV": 0.78, "−0.3 to 0 eV": 0.82, "0 to 0.3 eV": 0.45, "0 to 1.5 eV": 0.48}, "shares_at_the_fermi_level_percent": {"Sr 4d": 45, "Ga 4p": 37, "Ca 3d": 12, "Ga 4s": 1, "the rest": 5}, "states_at_the_fermi_level_per_eV_per_atom_of_its_element": {"Sr 4d": 0.55, "Ca 3d": 0.28, "Ga 4s": 0.014, "Ga 4p": 0.45}}, "structure": {"cell": {"a": 5.531, "c": 17.286}, "sites": [["Sr", "6c", 0, 0, 0.2325], ["Ca", "3a", 0, 0, 0], ["Ga", "6c", 0, 0, 0.4273]], "relaxed_in": "r²SCAN", "starting_structure": "a calculated one from the Alexandria database"}, "ground_state": {"method": "r²SCAN", "program": "our DFT code", "energy_above_hull_meV_per_atom": 55, "magnetic_order": "none"}, "notes_on_the_results": {"notes": ["Within 1.5 eV of the Fermi level the density of states, per eV and atom and averaged over about 0.1 eV, is highest (1.10) at −1.05 eV. It stays above half of that from −1.33 to −0.63 eV. Within 1.5 eV of the Fermi level it is lowest (0.36) at the lower end of that range."]}, "run_times": {"this_property": ["Our DFT code, r²SCAN single point with density of states, 2 runs (5 atoms, 8×8×8 k-mesh, 14×14×14 k-mesh for the density of states): 14 s each on 16 vCPUs (AMD EPYC).", "Of these, the runs added for the analysis of the shells (methods run: r²SCAN) used 3.7 vCPU-minutes.", "Of these, the runs added for the analysis of the Fermi level (methods run: r²SCAN) used 3.7 vCPU-minutes.", "A calculation may also rest on runs that weren't added for it."]}}